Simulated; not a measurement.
{"formula": "Ba2IrPdZn6", "space_group": "Fm-3m", "property": "optical response and colour of a metal", "method": {"name": "r²SCAN", "program": "dft", "known_error": "In our tests on 21 metals, its reflectance near 633 nm missed the measured one by 4 percentage points in the median, but by 19 to 28 in copper, TiN and AuAl₂, and in an earlier test by 38 in VN."}, "notes": ["The spectrum is that of independent particles, without local fields or spin–orbit coupling. The free electrons' damping isn't calculated, but taken as 0.1 eV. The transitions between bands are smeared by 0.1 eV, and their lifetimes, which would smooth peaks and dips, are left out.", "A reflectance is a flat surface's at normal incidence, and the colour is that of its mirror reflection in daylight. They and ε are means over polarisations. The film is free-standing and has that mean ε, and the sunlight is AM1.5G. The sphere is far smaller than the wavelength, and a value for a range is a mean over photon energy.", "The lowest plasmon is taken as the first energy at which ε₁ rises through zero with an ε₂ under 2, or under 5 if that zero is sharp. The strongest peak of energy loss can lie far higher. Over 8 eV ε₁ often grazes zero, so the plasmon can be many eV wide, and another zero could have counted. Its energy hasn't been tested against measurement."], "values": {"unscreened_plasma_energy_of_free_electrons_eV": 3.62, "lowest_plasmon_eV": 10.68, "interband_onset_eV": null, "reflectance_percent": {"450 nm": 44, "550 nm": 35, "633 nm": 36, "650 nm": 36}, "permittivity_at_633_nm": {"ε1": 8.4, "ε2": 9.9}, "interband_ε2": {"0.5 eV": 5.3, "0.75 eV": 15, "1 eV": 12, "1.25 eV": 4.3, "1.5 eV": 3.7, "2 eV": 9.7, "3 eV": 16, "5 eV": 6.7}, "colour_CIELAB": {"L*": 67, "a*": 5, "b*": -10, "C*": 11}, "sunlight_absorbed_by_an_opaque_piece_percent": 59, "daylight_through_a_10_nm_film_percent": 40, "absorption_of_a_small_sphere_in_water_um2_per_um3": {"400 to 700 nm": 11, "700 to 1350 nm": 10}, "mean_interband_ε2_from_800_to_2500_nm": 9.2}, "structure": {"cell": {"a": 9.757}, "sites": [["Ba", "8c", 0.25, 0.25, 0.25], ["Ir", "4a", 0, 0, 0], ["Pd", "4b", 0.5, 0.5, 0.5], ["Zn", "24e", 0.2491, 0, 0]], "relaxed_in": "r²SCAN", "starting_structure": "a calculated one from the Alexandria database"}, "ground_state": {"method": "r²SCAN", "program": "dft", "energy_above_hull_meV_per_atom": 26, "magnetic_order": "none"}, "notes_on_the_results": {"notes": ["The mean ε₁ first rises through zero at 1.27 eV, but with an ε₂ of 4.8 that is too damped to count as a plasmon. With such a loss a zero counts only if its width is under a fifth of its energy, and this one's width is 0.33 eV. The lowest zero that is sharp, or has little loss, is the plasmon at 10.68 eV.", "Up to 8 eV, the mean ε₂ of the transitions between bands has local peaks of 18 at 0.8 eV and 19 at 2.9 eV. It is already over 1 at 0.3 eV, the lowest energy that is looked at, so no onset is given. A clear window, in which it stays under 1 just above the plasmon, is looked for only where the plasmon lies under 5 eV.", "Between 0.5 and 5 eV, a small sphere of it in water absorbs with its most prominent peak at 1.20 eV, where its cross-section for each volume is 21 μm² per μm³ and ε is −2.1 + 5.7i. By 5 eV that cross-section has risen further, to 79. The sphere's plasmon needs ε₁ near −3.5 and a small ε₂."]}, "run_times": {"this_property": ["r²SCAN single point with independent-particle optics (10 atoms, 7×7×7 k-mesh, 150 bands, k·p interpolation between the k-points): 82 s on 4 vCPUs (AMD EPYC)."]}}